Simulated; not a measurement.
{"formula": "Cd2Re2O7", "space_group": "Fd-3m", "property": "relaxed structure and ground state", "method": {"name": "r²SCAN", "program": "dft", "spin_orbit_shift_from": {"band gap": "r²SCAN+SOC", "formation energy": "r²SCAN+SOC"}, "in_general": "The crystal is relaxed with density functional theory in a plane-wave PAW code, using r²SCAN, a meta-GGA functional, with spin. DFT starts from a learned potential's guess (PET-MAD or PET-OMat) where that lies near the starting structure, and from the starting structure too where the guess goes far. A few collinear magnetic orders are tried wherever a moment survives, and the relaxation keeps the starting symmetry unless such an order lowers it. All this is at 0 K, for perfectly ordered crystals, without zero-point energy, spin–orbit coupling, a Hubbard U or long-range dispersion forces.", "caveats": ["The ground state's runs didn't search the filling of the open d or f shell, so a state of lower energy, perhaps with a gap, may have been missed."]}, "caution": "Some of these results are doubtful; see the notes after them.", "values": {"volume_Å3_per_atom": 12.17, "density_g_per_cm3": 8.79, "formation_energy_eV_per_atom": -1.549, "cohesive_energy_eV_per_atom": 4.92, "band_gap_eV": 0.0, "formation_energy_with_spin_orbit_eV_per_atom": -1.542, "band_gap_with_spin_orbit_eV": 0.0, "magnetic_order": "antiferromagnetic", "net_spin_moment_μB_per_formula_unit": 0.0, "largest_atomic_spin_moment_μB": 0.9}, "structure": {"origin_choice": 2, "cell": {"a": 10.232}, "sites": [["Cd", "16c", 0, 0, 0], ["Re", "16d", 0.5, 0.5, 0.5], ["O", "8a", 0.125, 0.125, 0.125], ["O", "48f", 0.4319, 0.125, 0.125]], "relaxed_in": "r²SCAN", "starting_structure": "a measured one from the Crystallography Open Database", "before_relaxation": {"space_group": "Fd-3m", "origin_choice": 2, "cell": {"a": 10.219}, "sites": [["Cd", "16c", 0, 0, 0], ["Re", "16d", 0.5, 0.5, 0.5], ["O", "8a", 0.125, 0.125, 0.125], ["O", "48f", 0.4411, 0.125, 0.125]]}}, "measured": ["Measured at an unlisted temperature: a = 10.219 Å (Donohue et al., Inorganic Chemistry 4, 1152, 1965; COD 4344503). The relaxed volume is 0.4% larger. In the measured cell, the relaxed fractional coordinates put every atom within 0.10 Å of its measured place."], "notes_on_the_results": {"notes": ["Relaxed Cd₂Re₂O₇: space group Fd-3m, 22 atoms in the primitive cell, 12.17 Å³ per atom, 8.79 g/cm³", "Neighbours: Cd has 8 O (2 at 2.22 and 6 at 2.60 Å, the nearest two 180° apart). Re has 6 O at 1.94 Å [ReO₆ octahedron]. O1 has 4 Cd at 2.22 Å. O2 has 2 Re at 1.94 Å (138° apart) and 2 Cd at 2.60 Å. The shortest Cd–Cd distance is 3.62 Å, Cd–Re 3.62 Å and Re–Re 3.62 Å.", "Formation energy: −1.549 eV per atom, from hcp Cd (space group P6_3/mmc), hcp Re (space group P6_3/mmc) and O₂ molecules.", "Magnetism: antiferromagnetic, with no net moment. Spins are opposed in 1/4 of the Re–Re pairs at 3.62 Å. The spins form (111) layers 3.0 Å apart, two up and two down. The moments within atomic spheres, whose radii are about 0.4 of each atom's shortest bond and so grow with it, are Re ±0.90 and ±0.64; O2 ±0.07 and ±0.02 μB.", "This is the lowest state found from six collinear starts. On the structure relaxed from parallel spins, rougher runs with fewer k-points give the states these energies in meV per Re, by the share of Re–Re pairs that are opposed: parallel, 0; this order (1/4 at 3.62 Å and half at 6.26 Å), +2.0; 1/3 at 3.62 Å and 2/3 at 6.26 Å, +22; 2/3 at 3.62 Å and 1/3 at 6.26 Å, +72. With each relaxed and with the full k-points, this state lies 4.4 meV per Re below parallel spins. The list leaves out further states, from +81 up.", "The Re ions lie on a symmetry axis with their d level partly filled, and no run started from a Jahn–Teller distortion that alternates from ion to ion. So r²SCAN could have missed a gap that needs such a distortion, or an order of the orbitals or charges.", "This order shifts atoms by up to 0.05 Å, which is averaged out in the structure above. Before that averaging, 3/4 of Re has 6 O (4 at 1.94 and 2 at 1.95 Å) and 1/4 has 6 O (3 at 1.92 and 3 at 1.93 Å).", "Band gap (r²SCAN): none, so it is a metal. The density of states at the Fermi level, averaged over about 0.1 eV, is 0.23 per eV per atom.", "In r²SCAN it is a metal with spin–orbit coupling and without it. The coupling hardly changes the density of states at the Fermi level.", "Spin moments in μB with the coupling (and without it, on the same k-mesh), given without their signs, and started from the ground state's own along c: Re 0.60 to 0.86 (0.64 to 0.90). Orbital moments aren't counted.", "In r²SCAN the coupling raises the formation energy by 0.007 eV per atom, to −1.542."]}, "run_times": {"this_calculation": ["r²SCAN single point, 4 runs (22 atoms, 4×4×4 k-mesh): from 4 s (light settings) to 19 s (spin-polarised, light settings) on 4 vCPUs (AMD EPYC), summing to 45 s.", "r²SCAN single point, 8 runs (spin-polarised): from 11 s (22 atoms, 7×7×7 k-mesh) to 2.2 min (44 atoms, 256 k-points) on 16 vCPUs, summing to 5.7 min.", "r²SCAN relaxation, 3 runs (spin-polarised): from 11 s (22 atoms, 5×5×5 k-mesh, 4 steps) to 65 s (44 atoms, 72 k-points, 10 steps) on 16 vCPUs, summing to 2.3 min.", "r²SCAN single point with band energies (44 atoms, 256 k-points, bands at 68 k-points, spin-polarised): 3.3 min on 16 vCPUs (AMD EPYC).", "r²SCAN single point with density of states (44 atoms, 32 k-points, 256-point k-mesh for the density of states, spin-polarised): 43 s on 16 vCPUs (AMD EPYC).", "r²SCAN+SOC single point with density of states (44 atoms, 32 k-points, 256-point k-mesh for the density of states): 36 min on 16 vCPUs (AMD EPYC).", "Together these used 13 vCPU-hours."]}}